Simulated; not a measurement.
{"formula": "HfZr3Bi2As2", "space_group": "P3m1", "property": "Bader charges", "method": {"name": "r²SCAN, with Bader's analysis of the density", "program": "our DFT code", "known_error": "In our tests on over 100 crystals, our DFT code's and VASP's mean charges of an element differed by 0.01 e in the median, and by about 0.3 e at most, in perchlorates, where our DFT code's match a calculation with all the electrons."}, "notes": ["A Bader charge is not an oxidation state: in a salt it's usually smaller, and in an alloy it also counts how the atoms share the space.", "Our own script averages the atoms' charges, and gives any maximum of the density on a bond between two like atoms of a non-metal or metalloid to those atoms.", "Electrons between the atoms, as in an electride, count as an atom's unless the density has a maximum there.", "The values leave out spin–orbit coupling."], "values": {"mean_charges_e": {"Hf": 1.57, "Zr": 1.51, "Bi": -1.22, "As": -1.83}, "mean_basin_volumes_Å3": {"Hf": 15.4, "Zr": 15.7, "Bi": 34.0, "As": 26.5}}, "structure": {"cell": {"a": 3.958, "c": 13.533}, "sites": [["Hf", "1a", 0, 0, 0], ["Zr", "1a", 0, 0, 0.2918], ["Zr", "1b", "1/3", "2/3", 0.4997], ["Zr", "1b", "1/3", "2/3", 0.7943], ["Bi", "1a", 0, 0, 0.6472], ["Bi", "1b", "1/3", "2/3", 0.1444], ["As", "1c", "2/3", "1/3", 0.3958], ["As", "1c", "2/3", "1/3", 0.8995]], "relaxed_in": "r²SCAN", "starting_structure": "a calculated one from the Open Quantum Materials Database"}, "ground_state": {"method": "r²SCAN", "program": "our DFT code", "energy_above_hull_meV_per_atom": 0, "magnetic_order": "none"}, "run_times": {"this_property": ["Our DFT code, r²SCAN single point with Bader charges (8 atoms, 676 k-points): 43 s on 4 vCPUs (AMD EPYC)."]}}